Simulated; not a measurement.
{"material": "amorphous Al₅₀Si₅₀ oxynitride with 19% N", "nominal_atomic_percent": {"Al": 19.24, "N": 11.69, "O": 49.82, "Si": 19.24}, "how_its_cells_were_made": "The learned potential PET-MAD-S 1.6 cooled 6 melts of about 103 atoms (starting temperature 3900 to 4300 K) at 85 to 94 K/ps, with its pressure corrected to DFT's, to 45% of their starting temperature, and then to 300 K in a few ps. VASP, in r²SCAN+rVV10 without spin, then relaxed each glass's atoms and volume at 0 K. Springs kept the hot anions from pairing. So fast a quench leaves more disorder than a real glass has, and the composition may really crystallise or unmix.", "cell": "Number 2 of 6. One cell's values scatter about the glass's.", "atoms_in_the_cell": {"Al": 20, "N": 12, "O": 50, "Si": 19}, "structure": {"method": "A learned potential's quench, last relaxed in r²SCAN+rVV10 by our DFT code.", "cubic_cell_side_angstrom": 10.447, "positions_angstrom": {"Al": [[4.79, 6.43, 3.73], [2.4, 8.67, 9.55], [4.91, 4.05, 7.8], [6.22, 1.17, 3.43], [6.79, 0.76, 0.78], [4.13, 0.07, 0.98], [5.11, 0.97, 6.41], [8.03, 0.77, 5.96], [2.43, 3.52, 8.69], [2.45, 5.01, 3.63], [9.31, 0.24, 8.86], [9.68, 9.91, 1.39], [6.6, 5.75, 1.14], [9.12, 7.56, 2.82], [10.29, 7.96, 7.86], [5.34, 3.69, 4.92], [7.65, 5.57, 4.02], [8.73, 3.55, 5.69], [8.01, 8.26, 10.28], [2.8, 8.77, 6.79]], "N": [[4.13, 5.12, 4.84], [5.76, 10.35, 2.19], [2.01, 7.28, 0.32], [1.56, 5.49, 5.21], [3.64, 10.39, 6.31], [9.21, 1.81, 4.81], [10.03, 5.3, 0.35], [2.29, 3.2, 3.26], [9.9, 3.41, 2.49], [1.64, 9.17, 5.18], [9.9, 7.51, 6.13], [7.72, 6.44, 9.63]], "O": [[3.11, 0.62, 3.72], [1.91, 4.81, 9.62], [5.52, 5.69, 7.94], [8.07, 10.04, 0.48], [8.66, 5.86, 2.54], [1.7, 8.8, 2.51], [7.08, 4.11, 4.91], [4.96, 2.5, 3.61], [5.26, 8.09, 3.7], [5.04, 2.82, 6.46], [1.43, 8.71, 8.09], [7.71, 1.62, 2.59], [9.36, 8.12, 1.12], [5.21, 4.92, 0.45], [7.93, 7.36, 4.29], [4.05, 8.65, 1.42], [3.22, 6.56, 2.81], [2.54, 10.32, 10.43], [0.1, 0.23, 10.18], [6.34, 8.3, 8.94], [3.28, 7.1, 6.6], [6.15, 5.63, 2.96], [0.24, 7.04, 3.7], [1.48, 1.44, 5.58], [8.25, 1.59, 9.34], [9.72, 0.71, 7.14], [9.73, 9.2, 3.33], [5.98, 2.27, 0.68], [7.66, 4.29, 0.98], [3.88, 8.89, 8.58], [9.06, 8.92, 8.78], [7.32, 7.07, 6.82], [1.55, 4.97, 1.8], [9.24, 5.16, 4.99], [1.72, 1.9, 8.76], [6.59, 7.72, 1.31], [7.78, 2.47, 6.9], [8.02, 9.5, 5.92], [6.38, 3.45, 8.87], [3.64, 1.64, 1.48], [4.11, 3.22, 9.26], [8.82, 4.18, 8.57], [10.3, 3.3, 6.58], [3.15, 4.44, 7.29], [5.38, 10.39, 10.15], [10.21, 0.87, 2.27], [10.29, 6.4, 8.57], [1.31, 2.39, 0.74], [6.0, 0.18, 7.7], [6.41, 0.95, 5.14]], "Si": [[5.41, 3.46, 10.28], [2.47, 0.21, 5.16], [7.87, 2.89, 8.48], [0.77, 8.68, 3.87], [5.35, 9.59, 8.73], [9.18, 5.56, 9.35], [2.69, 7.75, 1.79], [1.13, 3.33, 2.04], [5.6, 8.68, 2.25], [8.28, 7.95, 5.82], [1.47, 1.15, 10.16], [0.03, 1.79, 6.1], [9.11, 4.6, 1.57], [1.25, 5.71, 0.28], [0.06, 6.21, 5.21], [2.99, 5.61, 6.11], [6.66, 6.77, 8.28], [9.26, 1.88, 3.08], [3.45, 2.03, 3.0]]}}, "density": {"method": "The volume that VASP's r²SCAN+rVV10 gave after the learned potential's quench.", "known_error": "It was 4% from the measured density (root mean square) in 45 oxide glasses and dense films.", "g_per_cm3": 2.97}, "thermal_conductivity": {"method": "Calculated by the harmonic theory of Allen and Feldman, in r²SCAN+rVV10 without spin, by our plane-wave PAW DFT code. That relaxed the cell's atoms again at its volume, to 0.003 eV/Å, and found its force constants by perturbation theory, at 500 eV and Γ. They were interpolated to 4×4×4 wavevectors, with the long-ranged forces of the Born charges. A mode's diffusivity sums its couplings to the others by the heat flux, and we gave that sum's delta function a Gaussian's standard deviation of 1.6 meV, which is four spacings of the lower half of the modes. The modes have Bose–Einstein statistics, and the structure is frozen at every temperature. Anharmonicity, the long free paths of sound waves, any electrons' heat and a film's interfaces are left out.", "known_error": "It usually reads low, and it failed its check on films. For about 55 bulk oxide glasses at room temperature, it gave a median 0.8 of the measured value, and 0.65 to 1.1 for eight in ten. About a quarter of those were measured as diffusivities, which we multiplied by our own heat capacities. For 19 oxide and nitride films the median was 0.8 too, but that range was 0.5 to 1.6, and it predicted the changes between one laboratory's films no better than assuming none. In–Zn and In–Ga–Zn oxides read 0.45 to 0.75, and no oxide of Hf or Zr could be checked. Other temperatures are nearly unchecked, and the cold values can be much lower still, as Si₃N₄'s was at 100 K.", "at_300_k_w_per_m_k": 1.25, "along_x_y_and_z_at_300_k_w_per_m_k": [1.27, 1.35, 1.14], "by_temperature_w_per_m_k": {"100 K": 0.495, "150 K": 0.77, "200 K": 0.98, "250 K": 1.14, "300 K": 1.25, "400 K": 1.41, "500 K": 1.5, "600 K": 1.56}}, "dielectric_response": {"method": "Perturbation theory in r²SCAN+rVV10 by our DFT code, on a shifted 2×2×2 mesh, with the ions' part from the harmonic modes at Γ. One soft mode can dominate that part in a cell.", "known_error": "These weren't themselves checked against measurements. In 356 oxide cells both constants were a median 2% above those of a method in VASP, whose static constant erred by about 25% against measured oxides. That one was 1.6 to 1.8 times too high for five of nine films with much La or Zr, and only 0.4 to 0.6 of the four highest measured constants, those of Nb₂O₅, SrTa₂O₆, LaLuO₃ and a bismuth borate.", "electronic_dielectric_constant": 2.9, "static_dielectric_constant": 7.35, "mean_born_charges_e": {"Al": 2.84, "N": -2.14, "O": -1.84, "Si": 3.2}}, "run_times": ["r²SCAN+rVV10 relaxation, perturbation theory with a field and Allen–Feldman sums in our DFT code (101 atoms): 410 s on 16 vCPUs (AMD EPYC)."]}